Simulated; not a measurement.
{"material": "TiC on H-terminated diamond(001)", "family": "contacts to diamond", "design": {"semiconductor": "diamond", "face": "(001)", "contact": "TiC", "termination": "H"}, "name": "TiC on H-terminated diamond(001)", "semiconductor": "diamond", "semiconductor_face": "(001)", "contact": "TiC", "contact_structure": "rock salt", "contact_space_group": "Fm-3m", "spin": "none, so any magnetic order is left out", "terminating_element": "H", "segregated_element": null, "method": "Periodic cells of alternating semiconductor and contact, each with two interfaces and its own orientation of the contact, which takes the strain. The learned potential PET-MAD chose each cell's endings and arrangement. Our DFT code then relaxed all but the semiconductor's middle in r²SCAN (PAW, 480 eV). A barrier joins r²SCAN's Fermi level to the bulk's HSE06 band edges through the electrostatic potential in that middle, with spin–orbit coupling in the valence edge. It and the interface energy are means of the cell's two interfaces. The interface energy is against the bulk semiconductor and the strained contact, whose strain energy is the learned potential's, at the chemical potentials given, which are in the middle of any range that is left free, and against the pure element for any added atoms. That with no reservoir has each cell at the potentials that favour it least, of those that the two crystals allow. A relaxation has settled once its forces are under 0.12 eV/Å and the next step promises under 0.03 eV, or once they are under 0.35 eV/Å and two steps have gained under 0.03 eV.", "check_against_measurements": {"summary": "This method failed its comparison with measurements on such contacts. Against published hole barriers of 38 contacts on bare or terminated diamond, it was 0.62 eV off (root mean square), and 0.31 eV too high on average. The difference between two contacts or terminations was 0.66 eV off, which ties with the 0.67 eV of predicting none. Compounds and interface energies are unchecked. That comparison came before terminated faces were made to keep their order, and a rerun of most of those cases was no better. The calculated gap is 5.30 eV, against a measured 5.47 (as quoted by Baumann and Nemanich, Journal of Applied Physics 83, 2072, 1998). So these values are this method's, and aren't known to be a real contact's.", "properties": {}}, "notes": ["with one cell, the barrier is that of the arrangement found, and another search could give a different one", "every interface is clean and at 0 K; the search lets the outer 3 to 4 Å of each crystal mix, which for a reactive metal can take up most or all of the contact, as that may be only 11 Å thick", "the search is short and can miss the lowest arrangement, and the barriers have no image lowering or band bending", "the k-mesh is shifted to leave out the zone's centre, so states at a band's very edge aren't sampled; a negative barrier means that the Fermi level lies in the band, and its size is rough", "VASP supplied the band edges' small steps from the k-mesh to the true extrema, and the spin–orbit shift", "each face has one terminating atom for each of its outer atoms, and the search favoured arrangements that keep that layer on it under the contact"], "caution": "Some of these results are doubtful; see the notes after them.", "electron_barrier_eV": 4.92, "hole_barrier_eV": 0.38, "hse06_band_gap_eV": 5.3, "interface_energy_J_per_m2": 2.19, "interface_energy_with_no_reservoir_J_per_m2": 2.19, "values_are": "means over the cells", "cells_without_a_result": 0, "barrier_standard_error_eV": 0.14, "barrier_standard_error_is": "from the 0.14 eV by which such a contact's cells usually scatter", "chemical_potentials_against_the_elements_eV": {"C": 0.0, "Ti": -2.09}, "cells": [{"contact_face": "(100)", "contact_strains_percent": [4.1, 4.1], "area_angstrom2": 50.7, "formula": "C211H16Ti35", "electron_barrier_eV": 4.92, "hole_barrier_eV": 0.38, "interface_energy_J_per_m2": 2.19, "k_mesh": [4, 4, 1], "largest_force_eV_per_angstrom": 0.306, "relaxation_settled": true, "thickest_mixed_layer_angstrom": 0.0, "contact_atoms": 70, "contact_atoms_over_3.6_angstrom_from_the_semiconductors": 70, "structure_from_the_learned_potential": {"lattice_angstrom": [[5.035, 5.035, 0.0], [-5.035, 5.035, 0.0], [1.827, 0.499, 39.198]], "species": ["C", "C", "C", "C", "C", "Ti", "Ti", "Ti", "Ti", "Ti", "Ti", "Ti", "Ti", "Ti", "Ti", "C", "C", "C", "C", "C", "H", "H", "H", "H", "H", "H", "H", "H", "C", "C", "C", "C", "C", "C", "C", "C", "C", "C", "C", "C", "C", "C", "C", "C", "C", "C", "C", "C", "C", "C", "C", "C", "C", "C", "C", "C", "C", "C", "C", "C", "C", "C", "C", "C", "C", "C", "C", "C", "C", "C", "C", "C", "C", "C", "C", "C", "C", "C", "C", "C", "C", "C", "C", "C", "C", "C", "C", "C", "C", "C", "C", "C", "C", "C", "C", "C", "C", "C", "C", "C", "C", "C", "C", "C", "C", "C", "C", "C", "C", "C", "C", "C", "C", "C", "C", "C", "C", "C", "C", "C", "C", "C", "C", "C", "C", "C", "C", "C", "C", "C", "C", "C", "C", "C", "C", "C", "C", "C", "C", "C", "C", "C", "C", "C", "C", "C", "C", "C", "C", "C", "C", "C", "C", "C", "C", "C", "C", "C", "C", "C", "C", "C", "C", "C", "C", "C", "C", "C", "C", "C", "C", "C", "C", "C", "C", "C", "C", "C", "C", "C", "C", "C", "C", "C", "C", "C", "C", "C", "C", "C", "C", "C", "C", "C", "C", "C", "C", "C", "C", "C", "C", "C", "C", "C", "H", "H", "H", "H", "H", "H", "H", "H", "C", "C", "C", "C", "C", "Ti", "Ti", "Ti", "Ti", "Ti", "Ti", "Ti", "Ti", "Ti", "Ti", "C", "C", "C", "C", "C", "C", "C", "C", "C", "C", "Ti", "Ti", "Ti", "Ti", "Ti", "C", "C", "C", "C", "C", "Ti", "Ti", "Ti", "Ti", "Ti", "C", "C", "C", "C", "C", "Ti", "Ti", "Ti", "Ti", "Ti"], "cartesian_positions_angstrom": [[-2.345, 3.424, -14.864], [-1.338, 6.446, -14.863], [1.685, 5.438, -14.864], [0.678, 2.416, -14.862], [-0.331, 9.467, -14.861], [-0.329, 4.435, -14.876], [3.7, 6.448, -14.878], [0.677, 7.455, -14.876], [-3.35, 5.441, -14.875], [2.693, 3.426, -14.874], [-2.341, 3.422, -12.836], [1.688, 5.438, -12.834], [-1.333, 6.442, -12.832], [0.681, 2.416, -12.832], [-0.327, 9.464, -12.83], [-0.329, 4.438, -12.74], [3.695, 6.452, -12.737], [0.678, 7.459, -12.734], [-3.35, 5.443, -12.728], [2.69, 3.43, -12.728], [1.241, 3.779, -9.834], [-1.226, 1.266, -9.838], [1.238, 6.305, -9.833], [-1.226, 3.782, -9.833], [-1.229, 8.817, -9.831], [1.236, 1.253, -9.839], [1.23, 8.817, -9.837], [-1.242, 6.3, -9.829], [0.814, 3.779, -8.829], [0.813, 6.294, -8.826], [-0.805, 1.265, -8.831], [-0.799, 8.822, -8.826], [0.812, 1.262, -8.832], [-0.803, 3.784, -8.825], [-0.804, 6.299, -8.827], [0.813, 8.817, -8.828], [1.168, 5.036, -8.014], [1.166, 2.519, -8.018], [3.875, 5.044, -8.018], [1.171, 7.556, -8.021], [-1.159, 7.561, -8.022], [-1.162, 5.042, -8.015], [-3.869, 5.04, -8.018], [-1.164, 2.524, -8.02], [2.521, 2.522, -7.21], [2.522, 7.555, -7.202], [2.524, 5.035, -7.205], [-2.518, 5.04, -7.205], [0.002, 5.038, -7.026], [0.006, 7.558, -7.032], [-0.0, 2.522, -7.031], [5.039, 5.036, -7.029], [-2.516, 6.301, -6.28], [2.521, 3.777, -6.278], [2.518, 6.295, -6.279], [-2.514, 3.781, -6.28], [0.001, 6.298, -6.182], [0.005, 1.262, -6.179], [-0.0, 3.78, -6.176], [0.003, 8.813, -6.176], [-3.76, 6.297, -5.337], [3.766, 6.298, -5.341], [-1.269, 6.3, -5.34], [3.766, 3.78, -5.336], [-3.758, 3.777, -5.337], [1.271, 6.296, -5.341], [-1.271, 3.78, -5.335], [1.274, 3.778, -5.338], [3.763, 5.041, -4.451], [-3.763, 5.038, -4.451], [1.273, 2.521, -4.449], [-1.273, 2.518, -4.45], [-1.272, 7.557, -4.448], [1.272, 7.552, -4.448], [-1.272, 5.041, -4.449], [1.272, 5.038, -4.449], [0.0, 0.0, -3.561], [0.0, 2.518, -3.561], [-2.518, 2.518, -3.561], [-2.518, 5.036, -3.561], [2.518, 2.518, -3.561], [2.518, 5.036, -3.561], [0.0, 5.036, -3.561], [0.0, 7.553, -3.561], [0.0, 1.259, -2.67], [0.0, 3.777, -2.67], [-2.518, 3.777, -2.67], [-2.518, 6.294, -2.67], [2.518, 3.777, -2.67], [2.518, 6.294, -2.67], [0.0, 6.294, -2.67], [0.0, 8.812, -2.67], [-3.777, 3.777, -1.78], [1.259, 1.259, -1.78], [-1.259, 1.259, -1.78], [-1.259, 3.777, -1.78], [-1.259, 6.294, -1.78], [3.777, 3.777, -1.78], [1.259, 3.777, -1.78], [1.259, 6.294, -1.78], [-3.777, 5.036, -0.89], [1.259, 2.518, -0.89], [-1.259, 2.518, -0.89], [-1.259, 5.036, -0.89], [-1.259, 7.553, -0.89], [3.777, 5.036, -0.89], [1.259, 5.036, -0.89], [1.259, 7.553, -0.89], [-2.518, 2.518, 0.0], [-2.518, 5.036, 0.0], [0.0, 0.0, 0.0], [0.0, 2.518, 0.0], [0.0, 5.036, 0.0], [0.0, 7.553, 0.0], [2.518, 2.518, 0.0], [2.518, 5.036, 0.0], [-2.518, 3.777, 0.89], [-2.518, 6.294, 0.89], [0.0, 1.259, 0.89], [0.0, 3.777, 0.89], [0.0, 6.294, 0.89], [0.0, 8.812, 0.89], [2.518, 3.777, 0.89], [2.518, 6.294, 0.89], [-1.259, 1.259, 1.78], [-1.259, 3.777, 1.78], [-3.777, 3.777, 1.78], [1.259, 1.259, 1.78], [1.259, 3.777, 1.78], [1.259, 6.294, 1.78], [-1.259, 6.294, 1.78], [3.777, 3.777, 1.78], [-1.259, 2.518, 2.67], [-1.259, 5.036, 2.67], [-3.777, 5.036, 2.67], [1.259, 2.518, 2.67], [1.259, 5.036, 2.67], [1.259, 7.553, 2.67], [-1.259, 7.553, 2.67], [3.777, 5.036, 2.67], [0.0, 0.0, 3.561], [0.0, 2.518, 3.561], [-2.518, 2.518, 3.561], [-2.518, 5.036, 3.561], [2.518, 2.518, 3.561], [2.518, 5.036, 3.561], [0.0, 5.036, 3.561], [0.0, 7.553, 3.561], [-2.521, 3.778, 4.444], [2.517, 6.292, 4.442], [2.52, 3.777, 4.447], [-2.521, 6.294, 4.442], [-0.001, 3.777, 4.456], [0.0, 6.295, 4.457], [0.002, 1.259, 4.455], [0.0, 8.811, 4.459], [-1.276, 3.78, 5.337], [3.762, 6.296, 5.335], [-3.762, 6.294, 5.338], [1.273, 3.775, 5.339], [3.763, 3.775, 5.344], [-1.277, 6.301, 5.336], [-3.762, 3.774, 5.344], [1.276, 6.294, 5.337], [-1.273, 5.041, 6.226], [-1.276, 2.519, 6.224], [3.76, 5.039, 6.229], [1.273, 2.514, 6.227], [-3.758, 5.037, 6.228], [1.273, 7.549, 6.231], [1.271, 5.036, 6.228], [-1.273, 7.553, 6.236], [-0.003, 2.517, 7.064], [-0.001, 5.034, 7.069], [0.001, 0.001, 7.066], [0.002, 7.55, 7.07], [2.515, 2.521, 7.171], [2.518, 7.552, 7.173], [-2.516, 5.039, 7.173], [2.515, 5.034, 7.171], [-0.002, 6.292, 7.918], [0.0, 1.261, 7.917], [-0.001, 3.775, 7.911], [0.001, 8.812, 7.914], [2.52, 6.294, 8.097], [-2.52, 6.3, 8.094], [-2.519, 3.777, 8.094], [2.513, 3.776, 8.095], [-1.165, 1.268, 8.905], [1.165, 1.266, 8.905], [1.164, 6.296, 8.902], [-1.168, 8.811, 8.9], [-1.168, 6.292, 8.904], [-1.166, 3.771, 8.897], [1.16, 3.778, 8.897], [1.164, 8.812, 8.902], [0.807, 5.035, 9.707], [-0.813, 2.521, 9.721], [4.226, 5.037, 9.702], [-4.225, 5.037, 9.708], [0.804, 2.523, 9.71], [-0.811, 5.029, 9.706], [-0.816, 7.551, 9.712], [0.801, 7.553, 9.71], [3.799, 5.027, 10.706], [1.223, 5.035, 10.717], [-1.238, 2.518, 10.728], [-1.24, 7.549, 10.718], [-1.236, 5.038, 10.712], [-3.79, 5.038, 10.71], [1.218, 2.515, 10.721], [1.234, 7.548, 10.713], [-2.537, 2.923, 13.645], [-1.532, 5.945, 13.645], [-0.524, 8.966, 13.651], [1.492, 4.936, 13.654], [0.483, 1.915, 13.659], [0.485, 6.955, 13.744], [-0.523, 3.932, 13.746], [-3.544, 4.941, 13.748], [3.506, 5.945, 13.749], [2.498, 2.925, 13.751], [-2.537, 2.926, 15.794], [-0.521, 8.968, 15.795], [-1.529, 5.947, 15.795], [0.485, 1.918, 15.797], [1.492, 4.94, 15.797], [0.484, 6.952, 15.779], [-0.524, 3.931, 15.779], [-3.544, 4.937, 15.781], [3.504, 5.944, 15.781], [2.498, 2.923, 15.781], [0.486, 1.915, 17.918], [-0.521, 8.965, 17.917], [-1.528, 5.944, 17.917], [-2.536, 2.922, 17.916], [1.493, 4.937, 17.918], [0.487, 6.954, 17.929], [-0.52, 3.933, 17.929], [3.508, 5.947, 17.929], [2.502, 2.926, 17.93], [-3.541, 4.94, 17.929], [3.508, 5.943, 20.059], [2.502, 2.921, 20.059], [-3.541, 4.936, 20.059], [0.487, 6.95, 20.058], [-0.52, 3.929, 20.058], [-1.526, 5.946, 20.059], [-2.533, 2.924, 20.059], [1.496, 4.939, 20.059], [0.489, 1.917, 20.059], [-0.518, 8.967, 20.059], [1.495, 4.934, 22.2], [0.488, 1.912, 22.2], [-0.519, 8.962, 22.201], [-1.526, 5.941, 22.201], [-2.534, 2.92, 22.2], [-3.539, 4.936, 22.19], [0.49, 6.951, 22.189], [-0.518, 3.93, 22.189], [3.511, 5.943, 22.189], [2.504, 2.922, 22.19]]}, "structure_relaxed_in_r2scan": {"lattice_angstrom": [[5.035, 5.035, 0.0], [-5.035, 5.035, 0.0], [1.826, 0.51, 39.184]], "species": ["C", "C", "C", "C", "C", "Ti", "Ti", "Ti", "Ti", "Ti", "Ti", "Ti", "Ti", "Ti", "Ti", "C", "C", "C", "C", "C", "H", "H", "H", "H", "H", "H", "H", "H", "C", "C", "C", "C", "C", "C", "C", "C", "C", "C", "C", "C", "C", "C", "C", "C", "C", "C", "C", "C", "C", "C", "C", "C", "C", "C", "C", "C", "C", "C", "C", "C", "C", "C", "C", "C", "C", "C", "C", "C", "C", "C", "C", "C", "C", "C", "C", "C", "C", "C", "C", "C", "C", "C", "C", "C", "C", "C", "C", "C", "C", "C", "C", "C", "C", "C", "C", "C", "C", "C", "C", "C", "C", "C", "C", "C", "C", "C", "C", "C", "C", "C", "C", "C", "C", "C", "C", "C", "C", "C", "C", "C", "C", "C", "C", "C", "C", "C", "C", "C", "C", "C", "C", "C", "C", "C", "C", "C", "C", "C", "C", "C", "C", "C", "C", "C", "C", "C", "C", "C", "C", "C", "C", "C", "C", "C", "C", "C", "C", "C", "C", "C", "C", "C", "C", "C", "C", "C", "C", "C", "C", "C", "C", "C", "C", "C", "C", "C", "C", "C", "C", "C", "C", "C", "C", "C", "C", "C", "C", "C", "C", "C", "C", "C", "C", "C", "C", "C", "C", "C", "C", "C", "C", "C", "C", "C", "H", "H", "H", "H", "H", "H", "H", "H", "C", "C", "C", "C", "C", "Ti", "Ti", "Ti", "Ti", "Ti", "Ti", "Ti", "Ti", "Ti", "Ti", "C", "C", "C", "C", "C", "C", "C", "C", "C", "C", "Ti", "Ti", "Ti", "Ti", "Ti", "C", "C", "C", "C", "C", "Ti", "Ti", "Ti", "Ti", "Ti", "C", "C", "C", "C", "C", "Ti", "Ti", "Ti", "Ti", "Ti"], "cartesian_positions_angstrom": [[-2.347, 3.421, -14.872], [-1.34, 6.443, -14.872], [1.681, 5.435, -14.872], [0.674, 2.414, -14.871], [-0.333, 9.464, -14.871], [-0.333, 4.429, -14.886], [3.696, 6.442, -14.886], [0.674, 7.45, -14.887], [-3.354, 5.436, -14.886], [2.688, 3.421, -14.886], [-2.347, 3.421, -12.844], [1.68, 5.436, -12.843], [-1.34, 6.441, -12.841], [0.675, 2.415, -12.841], [-0.333, 9.462, -12.841], [-0.333, 4.429, -12.761], [3.694, 6.443, -12.76], [0.674, 7.45, -12.761], [-3.352, 5.434, -12.759], [2.687, 3.421, -12.758], [1.24, 3.779, -9.838], [-1.24, 1.258, -9.838], [1.241, 6.305, -9.838], [-1.239, 3.773, -9.836], [-1.25, 8.812, -9.834], [1.244, 1.256, -9.837], [1.239, 8.816, -9.838], [-1.245, 6.295, -9.835], [0.807, 3.778, -8.833], [0.811, 6.296, -8.832], [-0.814, 1.26, -8.832], [-0.812, 8.815, -8.831], [0.81, 1.263, -8.832], [-0.814, 3.779, -8.828], [-0.809, 6.298, -8.83], [0.81, 8.814, -8.832], [1.164, 5.036, -8.022], [1.164, 2.522, -8.021], [3.865, 5.037, -8.021], [1.167, 7.555, -8.022], [-1.167, 7.555, -8.019], [-1.168, 5.04, -8.02], [-3.873, 5.038, -8.022], [-1.17, 2.519, -8.021], [2.515, 2.52, -7.207], [2.516, 7.559, -7.205], [2.516, 5.041, -7.208], [-2.522, 5.04, -7.21], [-0.002, 5.037, -7.031], [0.001, 7.556, -7.03], [-0.002, 2.52, -7.032], [5.032, 5.035, -7.032], [-2.515, 6.297, -6.28], [2.516, 3.782, -6.282], [2.516, 6.3, -6.28], [-2.518, 3.784, -6.281], [-0.001, 6.296, -6.181], [0.004, 1.26, -6.179], [-0.002, 3.778, -6.18], [-0.001, 8.813, -6.177], [-3.76, 6.296, -5.337], [3.764, 6.295, -5.342], [-1.27, 6.295, -5.338], [3.76, 3.778, -5.34], [-3.763, 3.777, -5.339], [1.269, 6.296, -5.341], [-1.273, 3.777, -5.341], [1.271, 3.78, -5.342], [3.763, 5.038, -4.45], [-3.763, 5.036, -4.449], [1.273, 2.524, -4.449], [-1.273, 2.518, -4.45], [-1.272, 7.555, -4.448], [1.272, 7.554, -4.448], [-1.272, 5.035, -4.448], [1.272, 5.039, -4.448], [0.0, 0.0, -3.561], [0.0, 2.518, -3.561], [-2.518, 2.518, -3.561], [-2.518, 5.036, -3.561], [2.518, 2.518, -3.561], [2.518, 5.036, -3.561], [0.0, 5.036, -3.561], [0.0, 7.553, -3.561], [0.0, 1.259, -2.67], [0.0, 3.777, -2.67], [-2.518, 3.777, -2.67], [-2.518, 6.294, -2.67], [2.518, 3.777, -2.67], [2.518, 6.294, -2.67], [0.0, 6.294, -2.67], [0.0, 8.812, -2.67], [-3.777, 3.777, -1.78], [1.259, 1.259, -1.78], [-1.259, 1.259, -1.78], [-1.259, 3.777, -1.78], [-1.259, 6.294, -1.78], [3.777, 3.777, -1.78], [1.259, 3.777, -1.78], [1.259, 6.294, -1.78], [-3.777, 5.036, -0.89], [1.259, 2.518, -0.89], [-1.259, 2.518, -0.89], [-1.259, 5.036, -0.89], [-1.259, 7.553, -0.89], [3.777, 5.036, -0.89], [1.259, 5.036, -0.89], [1.259, 7.553, -0.89], [-2.518, 2.518, 0.0], [-2.518, 5.036, 0.0], [0.0, 0.0, 0.0], [0.0, 2.518, 0.0], [0.0, 5.036, 0.0], [0.0, 7.553, 0.0], [2.518, 2.518, 0.0], [2.518, 5.036, 0.0], [-2.518, 3.777, 0.89], [-2.518, 6.294, 0.89], [0.0, 1.259, 0.89], [0.0, 3.777, 0.89], [0.0, 6.294, 0.89], [0.0, 8.812, 0.89], [2.518, 3.777, 0.89], [2.518, 6.294, 0.89], [-1.259, 1.259, 1.78], [-1.259, 3.777, 1.78], [-3.777, 3.777, 1.78], [1.259, 1.259, 1.78], [1.259, 3.777, 1.78], [1.259, 6.294, 1.78], [-1.259, 6.294, 1.78], [3.777, 3.777, 1.78], [-1.259, 2.518, 2.67], [-1.259, 5.036, 2.67], [-3.777, 5.036, 2.67], [1.259, 2.518, 2.67], [1.259, 5.036, 2.67], [1.259, 7.553, 2.67], [-1.259, 7.553, 2.67], [3.777, 5.036, 2.67], [0.0, 0.0, 3.561], [0.0, 2.518, 3.561], [-2.518, 2.518, 3.561], [-2.518, 5.036, 3.561], [2.518, 2.518, 3.561], [2.518, 5.036, 3.561], [0.0, 5.036, 3.561], [0.0, 7.553, 3.561], [-2.518, 3.777, 4.448], [2.519, 6.294, 4.449], [2.518, 3.777, 4.447], [-2.52, 6.294, 4.446], [-0.002, 3.776, 4.454], [0.002, 6.295, 4.458], [0.002, 1.259, 4.454], [0.002, 8.812, 4.46], [-1.272, 3.776, 5.34], [3.767, 6.293, 5.342], [-3.765, 6.299, 5.34], [1.27, 3.778, 5.338], [3.763, 3.77, 5.342], [-1.275, 6.293, 5.34], [-3.761, 3.78, 5.345], [1.275, 6.296, 5.342], [-1.275, 5.034, 6.234], [-1.274, 2.517, 6.232], [3.759, 5.032, 6.231], [1.276, 2.52, 6.231], [-3.758, 5.042, 6.232], [1.277, 7.554, 6.234], [1.275, 5.036, 6.231], [-1.272, 7.549, 6.236], [0.001, 2.519, 7.07], [0.001, 5.037, 7.07], [-0.0, 0.001, 7.07], [0.003, 7.552, 7.071], [2.518, 2.519, 7.177], [2.521, 7.556, 7.178], [-2.518, 5.036, 7.179], [2.518, 5.038, 7.178], [-0.001, 6.295, 7.924], [-0.001, 1.261, 7.924], [0.002, 3.778, 7.918], [0.001, 8.812, 7.924], [2.52, 6.298, 8.103], [-2.52, 6.294, 8.102], [-2.517, 3.776, 8.103], [2.516, 3.778, 8.102], [-1.168, 1.258, 8.913], [1.167, 1.258, 8.913], [1.167, 6.296, 8.909], [-1.168, 8.816, 8.912], [-1.169, 6.3, 8.91], [-1.164, 3.775, 8.907], [1.165, 3.778, 8.908], [1.169, 8.812, 8.911], [0.809, 5.036, 9.718], [-0.812, 2.518, 9.717], [4.223, 5.036, 9.722], [-4.228, 5.033, 9.717], [0.809, 2.519, 9.716], [-0.813, 5.036, 9.717], [-0.812, 7.557, 9.721], [0.81, 7.554, 9.719], [3.79, 5.023, 10.727], [1.235, 5.032, 10.725], [-1.244, 2.515, 10.723], [-1.242, 7.558, 10.727], [-1.243, 5.041, 10.724], [-3.789, 5.03, 10.72], [1.235, 2.508, 10.723], [1.249, 7.546, 10.722], [-2.535, 2.925, 13.665], [-1.53, 5.947, 13.666], [-0.521, 8.966, 13.668], [1.494, 4.938, 13.666], [0.485, 1.916, 13.668], [0.486, 6.954, 13.747], [-0.522, 3.931, 13.748], [-3.544, 4.94, 13.748], [3.508, 5.945, 13.749], [2.5, 2.924, 13.751], [-2.536, 2.924, 15.793], [-0.521, 8.967, 15.793], [-1.528, 5.945, 15.793], [0.485, 1.917, 15.794], [1.493, 4.939, 15.793], [0.486, 6.952, 15.778], [-0.522, 3.932, 15.778], [-3.543, 4.938, 15.778], [3.507, 5.946, 15.778], [2.5, 2.924, 15.779], [0.486, 1.917, 17.911], [-0.521, 8.967, 17.911], [-1.528, 5.945, 17.911], [-2.536, 2.924, 17.91], [1.493, 4.938, 17.911], [0.486, 6.953, 17.918], [-0.521, 3.931, 17.919], [3.507, 5.946, 17.918], [2.5, 2.924, 17.918], [-3.542, 4.938, 17.918], [3.507, 5.945, 20.045], [2.5, 2.924, 20.046], [-3.543, 4.938, 20.045], [0.486, 6.952, 20.045], [-0.521, 3.931, 20.045], [-1.528, 5.945, 20.045], [-2.535, 2.924, 20.045], [1.493, 4.938, 20.045], [0.486, 1.917, 20.045], [-0.521, 8.967, 20.045], [1.493, 4.938, 22.18], [0.486, 1.917, 22.18], [-0.521, 8.967, 22.18], [-1.528, 5.945, 22.18], [-2.535, 2.924, 22.179], [-3.542, 4.938, 22.172], [0.486, 6.953, 22.172], [-0.521, 3.931, 22.172], [3.507, 5.945, 22.172], [2.5, 2.924, 22.172]]}}], "notes_on_the_results": {"notes": ["at hole barriers under 0.59 eV the Fermi level is inside r²SCAN's own valence band, whose holes may hold the barrier up"]}, "run_times": ["structure search with the learned potential PET-MAD, 4 runs (175 to 262 atoms): 948 to 1,803 s each on 16 vCPUs (AMD EPYC, Intel Xeon).", "r²SCAN relaxation in our DFT code (262 atoms): 217 s on 16 vCPUs (Intel Xeon).", "r²SCAN single point in our DFT code (262 atoms): 803 s on 16 vCPUs (Intel Xeon)."]}